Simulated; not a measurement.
{"title": "Later ligand exchange, on amorphous SiO₂ with 4.1 OH per nm²: first ZnMe₂ binds at O–H and loses Me as CH₄; and in this step the grafted group loses Me as CH₄ to another O–H", "sort": "later ligand exchange", "process": "Steps of this sort occur in a precursor's half-cycle of atomic layer deposition. These molecules and this surface are one of many combinations that were calculated for comparison, and need not be a working process.", "equation": "O–H* + O–ZnMe* → (O)₂Zn* + CH₄", "notation": "A star marks what is bound to the surface. The atoms before a grafted atom count the surface's hydrogens that its ligands have taken, and it may be bonded to more. Me is methyl.", "surface": "amorphous SiO₂ with 4.1 OH per nm², carrying the product of O–H* + ZnMe₂ → O–ZnMe* + CH₄. Its Zn atom is bonded to one O of the face's own", "molecules": ["ZnMe₂, dimethylzinc", "CH₄, methane"], "series": [{"series": "on several surfaces: first ZnMe₂ binds at X–H and loses Me as CH₄; and in this step the grafted group loses Me as CH₄ to another X–H", "what_changes": "the surface", "here": "amorphous SiO₂ with 4.1 OH per nm²"}, {"series": "on amorphous SiO₂ with 4.1 OH per nm²: first ZnL₂ binds at O–H and loses L as HL; and in this step the grafted group loses L as HL to another O–H", "what_changes": "the ligand L", "here": "Me"}], "method": {"slab": "The slab was cut from a glass that the learned potential PET-MAD-S 1.6 quenched from the melt, and that r²SCAN+rVV10 relaxed to zero stress. Its lower part is held, and the cut bonds there are capped with H or OH. That potential chose which silanols to condense, and annealed the top, and r²SCAN+rVV10 then chose among several forms. This is one patch of 1.5 nm² of one glass, whose sites differ from each other and from other patches'. It has strained small rings, and hollows about 5 Å deep. The first exchange was kept to silanols with another Si's within 3.2 Å, so that a second is in reach. For this record DFT relaxed all but the 34 held atoms of the slab's 105 (ZnSi₂₉CH₁₄O₆₀), in a periodic cell of 12.05 by 12.04 Å at 91° (1.45 nm²) that is 25 Å high.", "dft": "Plane-wave PAW DFT in our DFT code, with a cutoff of 540 eV (around which the plane waves fade out), the Γ point alone, Gaussian smearing of 0.01 eV and a dipole correction. Each gas is one molecule in a box, at the same cutoff. Structures were converged on r²SCAN+rVV10's own forces, to 0.03 eV/Å unless a doubt says otherwise, by our optimiser, in which a learned potential only chooses the next point. Each energy is then a single point with a search for lower electronic states, magnetic ones included. The values in HSE06-D3(BJ), rev-vdW-DF2, RPBE and ωB97M-V are such single points on r²SCAN+rVV10's structures, and not those methods' own minima or saddles. RPBE has no dispersion term, so can put a state that dispersion binds, as it does a large adsorbed molecule, far too high.", "search": "Paths were searched with the potential PET-MAD (PET-MAD-S 1.6, learned from r²SCAN without spin), with D3(BJ) added. From 2 choices of reacting atoms it relaxed 224 poses with the bonds half made, tried to climb from 32 of them to saddles, and drove the bonds from 20 other starts, and found 51 paths, repeats included. A second learned potential made 152 further searches for saddles. 6 of the lowest paths were then tried in DFT. The record gives one that runs downhill from the gas if there is one, and otherwise the lowest, preferring those without side reactions. Each saddle has a negative curvature in DFT, and was followed down on both sides. A lower path, or another reaction altogether, may exist.", "clusters": "A value “on a cluster” is the slab's in ωB97M-V, plus the named method's less ωB97M-V's on CH8O2SiZn, which is cut from each structure around the reacting atoms, with H on its 4 cut bonds. A gas is its own cluster. Those runs are our DFT code's, all-electron and scalar-relativistic, with the functionals in x2c-TZVPPall with added diffuse functions, and with no counterpoise correction. CCSD(T) is on restricted Hartree–Fock orbitals, with a frozen core and frozen natural orbitals, in x2c-TZVPPall, and MP2 adds the step to x2c-QZVPPall with diffuse functions, without extrapolating. Whatever the cluster leaves out, such as most of a molecule's binding by dispersion, stays the hybrid's. As a test of the cut, the change from r²SCAN+rVV10 to ωB97M-V in the barrier differs by 0.04 eV between cluster and slab, or 3% of that value.", "zero_point_terms": "They are harmonic, from the vibrations of 9 atoms at and around the reacting bonds, with all the others held. Each is for r²SCAN+rVV10's own states, and needn't suit a method whose value is between others.", "warnings": "The optimiser's points go through the program's interface for dynamics, which can warn of a trajectory's energy whenever the search jumps to an unrelated structure. A real change of electronic state at a given structure shows against its single point, and is then listed as a doubt."}, "known_errors": ["This sort of step missed our check against measurements. Against 4 measured apparent activation energies, of silanes with silica's OH and of water with Al–CH₃, with zero-point terms added, r²SCAN+rVV10 was off by 0.27 eV on average (31% of their mean size), and too low in 2. On the same structures the error was 0.26 eV (30%) in HSE06-D3(BJ), 0.28 eV (33%) in rev-vdW-DF2, 0.48 eV (56%) in RPBE. Of 5 differences over 0.3 eV between those cases, r²SCAN+rVV10 had the right sign in 3, and was off by 0.45 eV (55%) on average. One reference was measured in supercritical CO₂, and one is our slope through two measured rates. No barrier of a metal precursor, or on a nitride, was checked. As a rough test of energies, one molecule's ligand exchanges in r²SCAN+rVV10 released this share of a whole cycle's measured heat, which includes the film's condensation: 72% for Al₂O₃.", "In 97 random steps of this kind, searched with one potential, a second search with twice the tries found a path more than 0.1 eV lower, or one with no barrier, in 16, where barriers averaged 0.9 eV. Three slower ones hadn't ended, and neither search can find a mechanism that wasn't among its routes.", "On our structures, mostly of non-metals, VASP's single points repeated 133 of r²SCAN+rVV10's barriers to 0.008 eV on average (1% of their mean size), and 159 reaction energies to 0.012 eV (1%). A finer k-mesh moved such values by under 0.01 eV on average (under 1%), and by 0.17 eV at most.", "Energies are electronic ones, extrapolated to no smearing, with no zero-point, thermal or entropy terms and no spin–orbit coupling. They hold for this slab and coverage, and the slab's size wasn't varied for this case."], "doubts": ["Some of these results are doubtful; see the notes after them."], "reacting_bonds": {"site_and_mechanism": "at an OH bonded to one Si, with that group's own hydrogen", "bonds_to_form": ["H93–C102", "Zn101–O92"], "bonds_to_break": ["O92–H93", "Zn101–C102"]}, "outcome": "One saddle was found on the path.", "values": [{"quantity": "barrier", "definition": "The energy of the saddle less that of the surface before the step.", "eV": {"r²SCAN+rVV10": 1.22, "CCSD(T) on a cluster": 1.29, "HSE06-D3(BJ)": 1.27, "rev-vdW-DF2": 1.29, "RPBE": 1.39, "ωB97M-V": 1.37}, "agreement": "The slab's 4 methods with dispersion span 0.15 eV, or 12% of r²SCAN+rVV10's value.", "zero_point_term_to_add_eV": {"r²SCAN+rVV10": -0.12}}, {"quantity": "reverse barrier", "definition": "The energy of the saddle less that of the path's end.", "eV": {"r²SCAN+rVV10": 1.3, "CCSD(T) on a cluster": 1.41, "HSE06-D3(BJ)": 1.29, "rev-vdW-DF2": 1.25, "RPBE": 1.38, "ωB97M-V": 1.42}, "agreement": "The slab's 4 methods with dispersion span 0.17 eV, or 13% of r²SCAN+rVV10's value.", "zero_point_term_to_add_eV": {"r²SCAN+rVV10": -0.11}}, {"quantity": "reaction energy", "definition": "The energy of the products apart less that of the surface before the step. It's negative where the step releases energy. The surface after was relaxed from this path's end, and may not be in its lowest form.", "eV": {"r²SCAN+rVV10": 0.11, "CCSD(T) on a cluster": 0.07, "HSE06-D3(BJ)": 0.13, "rev-vdW-DF2": 0.11, "RPBE": -0.23, "ωB97M-V": 0.11}, "agreement": "The slab's 4 methods with dispersion agree on the sign, and span 0.02 eV, or 18% of r²SCAN+rVV10's value. RPBE, without dispersion, has the opposite sign to r²SCAN+rVV10.", "zero_point_term_to_add_eV": {"r²SCAN+rVV10": -0.04}}, {"quantity": "reaction energy to the lowest product found", "definition": "The same equation's energy, to the lowest product of a separate search over sites and conformers, which a learned potential proposed and DFT relaxed. No path to that product was calculated. This case's series take this value. Its route or site, before it relaxed: at an OH bonded to one Si, with that group's own hydrogen. In it O92 is bonded to Si71 and Zn101; Zn101 is bonded to O100, O92 and O96. It's the lower of the two in r²SCAN+rVV10, but in rev-vdW-DF2 and RPBE the product of the plain reaction energy lies lower.", "eV": {"r²SCAN+rVV10": 0.02, "HSE06-D3(BJ)": 0.14, "rev-vdW-DF2": 0.17, "RPBE": -0.01, "ωB97M-V": 0.04}, "agreement": "The slab's 4 methods with dispersion agree on the sign, and span 0.15 eV."}, {"quantity": "reaction energy before anything leaves", "definition": "The energy of the path's end less that of the surface before the step.", "eV": {"r²SCAN+rVV10": -0.08, "CCSD(T) on a cluster": -0.12, "HSE06-D3(BJ)": -0.02, "rev-vdW-DF2": 0.03, "RPBE": 0.01, "ωB97M-V": -0.05}, "agreement": "The slab's 4 methods with dispersion lie on both sides of zero, and span 0.11 eV.", "zero_point_term_to_add_eV": {"r²SCAN+rVV10": -0.01}}, {"quantity": "desorption energy of what leaves", "definition": "The energy of the products apart less that of the path's end. It includes the surface's relaxation afterwards, and no barrier to it was searched for.", "eV": {"r²SCAN+rVV10": 0.19, "CCSD(T) on a cluster": 0.19, "HSE06-D3(BJ)": 0.15, "rev-vdW-DF2": 0.08, "RPBE": -0.24, "ωB97M-V": 0.16}, "agreement": "The slab's 4 methods with dispersion agree on the sign, and span 0.11 eV, or 58% of r²SCAN+rVV10's value. RPBE, without dispersion, has the opposite sign to r²SCAN+rVV10.", "zero_point_term_to_add_eV": {"r²SCAN+rVV10": -0.03}}], "rate_constants": {"about": "log₁₀ of rates in s⁻¹ over one saddle at one site, by harmonic transition-state theory. Each takes its method's energies, and r²SCAN+rVV10's quantum vibrations of the atoms that the zero-point terms cover, with those under 50 cm⁻¹ raised to that. The spread is that of the methods with dispersion. It isn't the whole error, since tunnelling, other paths, anharmonic motion and the other atoms' entropy are left out. None is given where a barrier is too low for the theory, or from a molecule that the method binds by under 3kT. They haven't been checked against measurements, and aren't rates of growth or etching.", "tables": [{"of": "From the surface before the step over the saddle.", "rates": [{"celsius": 100, "log10_per_second": {"r²SCAN+rVV10": -2.9, "CCSD(T) on a cluster": -3.9, "HSE06-D3(BJ)": -3.6, "rev-vdW-DF2": -3.8, "RPBE": -5.2, "ωB97M-V": -4.9}, "spread_in_decades": 2.0}, {"celsius": 200, "log10_per_second": {"r²SCAN+rVV10": 0.2, "CCSD(T) on a cluster": -0.5, "HSE06-D3(BJ)": -0.3, "rev-vdW-DF2": -0.5, "RPBE": -1.6, "ωB97M-V": -1.3}, "spread_in_decades": 1.5}, {"celsius": 300, "log10_per_second": {"r²SCAN+rVV10": 2.3, "CCSD(T) on a cluster": 1.6, "HSE06-D3(BJ)": 1.8, "rev-vdW-DF2": 1.7, "RPBE": 0.7, "ωB97M-V": 1.0}, "spread_in_decades": 1.3}, {"celsius": 400, "log10_per_second": {"r²SCAN+rVV10": 3.7, "CCSD(T) on a cluster": 3.2, "HSE06-D3(BJ)": 3.3, "rev-vdW-DF2": 3.2, "RPBE": 2.4, "ωB97M-V": 2.6}, "spread_in_decades": 1.1}]}, {"of": "Backwards from the path's end over the saddle. The molecule can desorb instead, so this doesn't rank gases by how readily they react.", "rates": [{"celsius": 100, "log10_per_second": {"r²SCAN+rVV10": -4.7, "CCSD(T) on a cluster": -6.2, "HSE06-D3(BJ)": -4.6, "rev-vdW-DF2": null, "RPBE": null, "ωB97M-V": -6.3}}, {"celsius": 200, "log10_per_second": {"r²SCAN+rVV10": -1.4, "CCSD(T) on a cluster": -2.5, "HSE06-D3(BJ)": -1.3, "rev-vdW-DF2": null, "RPBE": null, "ωB97M-V": -2.6}}, {"celsius": 300, "log10_per_second": {"r²SCAN+rVV10": 0.8, "CCSD(T) on a cluster": -0.2, "HSE06-D3(BJ)": null, "rev-vdW-DF2": null, "RPBE": null, "ωB97M-V": null}}]}]}, "states": {"about": "All of these are r²SCAN+rVV10's, unless a key names another method. An atom's number is its place in the cell, and a bonded neighbour is any atom within about 1.3 times the sum of the covalent radii, which at a saddle can be a mere contact. Energies count from the surface before the step, with any arriving gas far away. An imaginary wavenumber is from DFT's curvature along a direction that the optimiser's model gave, so its size is a lower limit. Stiff vibrations are the harmonic ones above 1300 cm⁻¹, of the atoms around the reacting bonds alone. A slab's gap and edges are those of the whole thin slab at its k-points, surface states and underside included, so they aren't the material's own. Where a molecule has no bound empty level, its LUMO is a state of its box. The dipole is the whole cell's, and is positive where its positive end is on top.", "in_order": [{"state": "the surface before the step", "is": "a minimum", "energy_eV": 0.0, "lengths_Å": {"H93–C102": 3.81, "Zn101–O92": 3.19, "O92–H93": 0.96, "Zn101–C102": 1.89}, "stiff_vibrations_per_cm": [1439, 1446, 3042, 3126, 3137, 3878], "bonded_neighbours_Å": {"O92": "H93 0.96, Si71 1.62", "H93": "O92 0.96", "Zn101": "O100 1.81, C102 1.89", "C102": "H104 1.09, H103 1.09, H105 1.09, Zn101 1.89"}, "bader_charges_e": {"O92": -1.44, "H93": 0.61, "Zn101": 1.0, "C102": -0.32}, "gap_eV": {"r²SCAN+rVV10": 5.82, "HSE06-D3(BJ)": 6.56}, "band_edges_from_the_vacuum_eV": {"r²SCAN+rVV10": {"highest_filled": -7.77, "lowest_empty": -1.95}, "HSE06-D3(BJ)": {"highest_filled": -8.28, "lowest_empty": -1.72}}, "dipole_e_Å": -0.43}, {"state": "the path's start", "is": "a minimum", "energy_eV": 0.02, "lengths_Å": {"H93–C102": 2.88, "Zn101–O92": 3.21, "O92–H93": 0.96, "Zn101–C102": 1.89}}, {"state": "the saddle", "is": "a saddle", "energy_eV": 1.22, "lengths_Å": {"H93–C102": 1.39, "Zn101–O92": 2.11, "O92–H93": 1.3, "Zn101–C102": 2.07}, "angles_deg": {"O92–H93–C102": 165, "Zn101–C102–H93": 58, "H93–O92–Zn101": 57, "C102–Zn101–O92": 79}, "imaginary_wavenumber_per_cm": 1316, "stiff_vibrations_per_cm": [1400, 1434, 1642, 3016, 3082, 3124], "bonded_neighbours_Å": {"O92": "Si71 1.61, Zn101 2.11", "H93": "C102 1.39, Zn101 1.78", "Zn101": "H93 1.78, O100 1.81, O92 2.11, C102 2.07", "C102": "H103 1.09, H104 1.09, H105 1.10, H93 1.39, Zn101 2.07"}, "bader_charges_e": {"O92": -1.48, "H93": 0.44, "Zn101": 1.27, "C102": -0.48}, "gap_eV": {"r²SCAN+rVV10": 5.14, "HSE06-D3(BJ)": 6.2}, "dipole_e_Å": -0.62}, {"state": "the path's end", "is": "a minimum", "energy_eV": -0.08, "lengths_Å": {"H93–C102": 1.09, "Zn101–O92": 1.81, "O92–H93": 2.74, "Zn101–C102": 2.66}, "stiff_vibrations_per_cm": [1324, 1343, 1551, 1566, 2995, 3091, 3117, 3153], "bonded_neighbours_Å": {"O92": "Si71 1.61, Zn101 1.81", "H93": "C102 1.09", "Zn101": "O100 1.80, O92 1.81", "C102": "H93 1.09, H105 1.09, H103 1.09, H104 1.09"}, "bader_charges_e": {"O92": -1.46, "H93": 0.04, "Zn101": 1.32, "C102": -0.06}, "gap_eV": {"r²SCAN+rVV10": 5.47, "HSE06-D3(BJ)": 6.73}, "dipole_e_Å": -0.53}, {"state": "the surface after the step", "is": "a minimum", "lengths_Å": {"Zn101–O92": 1.79}, "bonded_neighbours_Å": {"O92": "Si71 1.61, Zn101 1.79", "Zn101": "O100 1.76, O92 1.79"}, "bader_charges_e": {"O92": -1.45, "Zn101": 1.32}, "gap_eV": {"r²SCAN+rVV10": 5.49, "HSE06-D3(BJ)": 6.74}, "band_edges_from_the_vacuum_eV": {"r²SCAN+rVV10": {"highest_filled": -8.02, "lowest_empty": -2.53}, "HSE06-D3(BJ)": {"highest_filled": -8.91, "lowest_empty": -2.18}}, "dipole_e_Å": -0.46}, {"state": "the leaving gas", "is": "a molecule of CH₄", "lengths_Å": {"H93–C102": 1.09}, "bonded_neighbours_Å": {"H93": "C102 1.09", "C102": "H104 1.09, H105 1.09, H93 1.09, H103 1.09"}, "bader_charges_e": {"H93": -0.01, "C102": 0.02}, "homo_lumo_gap_eV": {"r²SCAN+rVV10": 9.74, "HSE06-D3(BJ)": 10.18}}]}, "structures": {"about": "Positions in Å of the reacting groups and the atoms that hold them, with the vacuum along +z. The slab is periodic in its plane, so two bonded atoms may be printed a cell apart. The minima and saddles are r²SCAN+rVV10's.", "the path's start": "Si71 10.27 0.72 14.49; O92 11.08 0.97 15.87; H93 11.92 0.52 16.02; O100 11.20 5.17 15.66; Zn101 12.45 3.87 15.69; C102 13.87 2.63 15.78; H103 13.86 2.10 16.73; H104 14.83 3.14 15.68; H105 13.79 1.91 14.96", "the saddle": "Si71 10.30 0.87 14.54; O92 11.20 1.35 15.79; H93 12.45 1.66 15.66; O100 11.16 5.00 15.59; Zn101 11.86 3.33 15.51; C102 13.67 2.32 15.61; H103 14.09 2.71 16.54; H104 14.12 2.85 14.76; H105 14.04 1.29 15.51", "the path's end": "Si71 10.31 0.88 14.54; O92 11.19 1.44 15.76; H93 13.84 2.05 16.18; O100 11.22 5.01 15.69; Zn101 11.44 3.23 15.63; C102 14.08 3.07 15.91; H103 13.65 3.79 16.62; H104 13.77 3.28 14.88; H105 15.16 3.20 15.94"}, "notes_on_the_results": {"doubts": ["The step draws O100 and O92, which are to hold Zn101, from 4.2 to 3.5 Å apart. Its energies include any strain of that, and may be far lower at a closer pair."]}, "run_times": ["search for the lowest product with the learned potential PET-MAD and D3(BJ), 2 runs (105 to 110 atoms): 593 to 659 s each on 16 vCPUs (AMD EPYC).", "first guesses at the step's saddles with the learned potential PET-MAD and D3(BJ), 2 runs (105 to 110 atoms): 407 to 517 s each on 16 vCPUs (AMD EPYC).", "relaxations with a learned potential, and not DFT, 2 runs (100 to 105 atoms): 16 to 48 s each on one shared H100.", "checks of the proposed structures with the learned potential PET-MAD and D3(BJ), 3 runs (105 to 110 atoms): 45 to 132 s each on 8 vCPUs (AMD EPYC, Intel Xeon).", "r²SCAN+rVV10 relaxation in our DFT code, with the learned potential PET-MAD choosing the steps, 11 runs (100 to 105 atoms): 46 to 206 s each on 16 vCPUs (AMD EPYC, Intel Xeon).", "r²SCAN+rVV10 single point in our DFT code, with a search for lower electronic states, 14 runs (100 to 105 atoms): 40 to 225 s each on 16 vCPUs (AMD EPYC, Intel Xeon).", "r²SCAN+rVV10 relaxation of a molecule in our DFT code, with the learned potential PET-MAD choosing the steps, 3 runs (5 to 9 atoms): 16 to 22 s each on 8 vCPUs (AMD EPYC).", "r²SCAN+rVV10 single point of a molecule in our DFT code, with a search for lower electronic states, 3 runs (5 to 9 atoms): 19 to 22 s each on 8 vCPUs (AMD EPYC, AMD EPYC 9755).", "search for the step's paths with the learned potential PET-MAD and D3(BJ) (105 atoms): 4,056 s on 16 vCPUs (AMD EPYC).", "searches for saddles and their ends with a learned potential, and not DFT, 3 runs (105 atoms): 34 to 154 s each on one shared H100.", "turning groups about their bonds, with no energies: 2 s on 4 vCPUs (AMD EPYC).", "r²SCAN+rVV10 search for saddles and their ends in our DFT code, with the learned potential PET-MAD choosing the steps (105 atoms): 901 s on 16 vCPUs (AMD EPYC).", "rev-vdW-DF2 single point in our DFT code, with a search for lower electronic states, 2 runs (100 to 105 atoms): 42 to 85 s each on 16 vCPUs (AMD EPYC, Intel Xeon).", "RPBE single point in our DFT code, with a search for lower electronic states, 2 runs (100 to 105 atoms): 29 to 75 s each on 16 vCPUs (AMD EPYC, Intel Xeon).", "HSE06-D3(BJ) single point in our DFT code, with a search for lower electronic states, 2 runs (100 to 105 atoms): 13 to 17 s each on one H100.", "ωB97M-V single point in our DFT code, with a search for lower electronic states, 2 runs (100 to 105 atoms): 35 to 36 s each on one H100.", "rev-vdW-DF2 single point of a molecule in our DFT code, with a search for lower electronic states (5 atoms): 13 s on 8 vCPUs (AMD EPYC).", "RPBE single point of a molecule in our DFT code, with a search for lower electronic states (5 atoms): 8 s on 8 vCPUs (AMD EPYC).", "HSE06-D3(BJ) single point of a molecule in our DFT code, with a search for lower electronic states (5 atoms): 44 s on 8 vCPUs (Intel Xeon).", "ωB97M-V single point of a molecule in our DFT code, with a search for lower electronic states (5 atoms): 37 s on 8 vCPUs (AMD EPYC).", "rev-vdW-DF2 single points on 3 structures in our DFT code, with a search for lower electronic states (105 atoms): 138 s on 16 vCPUs (Intel Xeon).", "RPBE single points on 3 structures in our DFT code, with a search for lower electronic states (105 atoms): 98 s on 16 vCPUs (Intel Xeon).", "HSE06-D3(BJ) single points on 3 structures in our DFT code, with a search for lower electronic states (105 atoms): 68 s on one H100.", "ωB97M-V single points on 3 structures in our DFT code, with a search for lower electronic states (105 atoms): 67 s on one H100.", "r²SCAN+rVV10 force constants by finite differences in our DFT code, 4 runs (100 to 105 atoms): 314 to 552 s each on 16 vCPUs (AMD EPYC, Intel Xeon, Intel Xeon 6975P-C).", "r²SCAN+rVV10 force constants by finite differences in our DFT code (5 atoms): 71 s on 8 vCPUs (AMD EPYC).", "single points of a molecule or a capped cluster in HSE06-D3(BJ), ωB97M-V, r²SCAN+rVV10, in a triple-zeta basis, in our DFT code, 5 runs (5 to 13 atoms): 4 to 9 s each on 8 vCPUs (AMD EPYC).", "CCSD(T) of a molecule or a capped cluster in a triple-zeta basis, with MP2 in a quadruple-zeta one, in our DFT code, 3 runs (13 atoms): 29 to 47 s each on 16 vCPUs (AMD EPYC, Intel Xeon).", "CCSD(T) of a molecule or a capped cluster in a triple-zeta basis, with MP2 in a quadruple-zeta one, in our DFT code, 2 runs (5 to 8 atoms): 4 to 33 s each on 8 vCPUs (AMD EPYC)."]}